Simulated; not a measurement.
{"formula": "CsRbTiF6", "space_group": "P312", "property": "relaxed structure and formation energy", "method": {"name": "r²SCAN", "program": "dft", "known_error": "On oxides and halides in our tests, it missed measured formation enthalpies by 0.07 eV per atom and volumes by 1% on average. Its competing phases and elements may have used any of our builds. Put on one zero, their energies agreed within 0.13 meV per atom in nine of ten, but about one magnetic run in fifty ended in another state."}, "notes": ["A learned potential took the relaxation's first steps, and DFT finished it. No distortion of lower symmetry was looked for, except any that an order of spins or orbitals brings, so the crystal may be unstable against one.", "The hull is built from a list of measured and predicted phases of these elements, in the same method. Most of those were relaxed by a learned potential and then loosely by DFT, which in a few left the potential's cell as it was.", "In our tests the cohesive energies of 22 transition metals missed by 0.4 eV per atom on average, and a compound carries its elements' errors in proportion.", "The formation energy is relative to bcc Cs, bcc Rb, ω-Ti (lower in r²SCAN than its usual form) and F₂ molecules.", "Our list of phases has no other structure of this formula, so none was compared.", "The gap of a halide in r²SCAN is typically 25 to 35% too narrow, by our tests."], "values": {"formation_energy_eV_per_atom": -3.482, "energy_above_hull_meV_per_atom": 62, "cohesive_energy_eV_per_atom": 4.75, "band_gap_eV": 5.58, "gap_is_direct": true, "least_direct_gap_eV": 5.58, "density_g_per_cm3": 3.12, "volume_Å3_per_atom": 22.51, "magnetic_order": "none", "dimensions_of_bonding": 3, "is_polar": false, "nearest_neighbours_Å": {"Ti–F": 1.88, "Rb–F": 2.75, "Cs–F": 3.05}, "neighbours": {"Cs": "6 F at 3.05 Å", "Rb": "6 F at 2.75 Å", "Ti": "6 F at 1.88 Å [TiF₆ octahedron]", "F": "1 Ti at 1.88 Å, 1 Rb at 2.75 Å and 1 Cs at 3.05 Å"}, "shortest_distances_of_other_pairs_Å": {"Rb–Ti": 3.74}, "lowest_mixture_of_other_formulas": [{"formula": "Cs2TiF6", "space_group": "P-3m1", "share_of_atoms": 0.5, "formation_energy_eV_per_atom": -3.55}, {"formula": "Rb2TiF6", "space_group": "P-3m1", "share_of_atoms": 0.5, "formation_energy_eV_per_atom": -3.539, "structure_is_by_analogy": true}], "energy_above_that_mixture_meV_per_atom": 62}, "structure": {"cell": {"a": 6.476, "c": 5.577}, "sites": [["Cs", "1a", 0, 0, 0], ["Rb", "1d", "1/3", "2/3", 0.5], ["Ti", "1f", "2/3", "1/3", 0.5], ["F", "6l", 0.4275, 0.0956, 0.6917]], "relaxed_in": "r²SCAN", "before_relaxation": {"source": "a calculated one from the Alexandria database", "space_group": "P312", "cell": {"a": 6.556, "c": 5.522}, "sites": [["Cs", "1a", 0, 0, 0], ["Rb", "1d", "1/3", "2/3", 0.5], ["Ti", "1f", "2/3", "1/3", 0.5], ["F", "6l", 0.4275, 0.095, 0.6951]]}}, "notes_on_the_results": {"notes": ["No moments survive from a start with parallel spins.", "The band gap is direct, at Γ."]}, "run_times": {"relaxation_and_ground_state": ["The learned potential PET-MAD, first guess at the structure, which DFT may not use (9 atoms): 11 s on 4 vCPUs (AMD EPYC).", "r²SCAN single point, 2 runs (9 atoms): 11 s (4×4×4 k-mesh, spin-polarised) and 25 s (252 k-points) on 4 vCPUs (Intel Xeon).", "r²SCAN relaxation (9 atoms, 4×4×4 k-mesh, 6 steps): 23 s on 4 vCPUs (Intel Xeon).", "r²SCAN single point with band energies, 2 runs (9 atoms, 4×4×4 k-mesh): 12 s (bands at 3 k-points) and 24 s (bands at 55 k-points) on 4 vCPUs (Intel Xeon).", "Together these used 7.1 vCPU-minutes."]}}